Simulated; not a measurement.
{"formula": "YS2", "space_group": "P2_1/c", "property": "phonon spectrum", "method": {"name": "harmonic phonons by finite displacements in r²SCAN", "program": "The DFT code for the forces and phonopy 4.13 for the interpolation, with our own scripts for the force constants and sums", "known_error": "In our tests of r²SCAN on insulators without moments, the highest optical frequency at Γ, without any longitudinal shift, was typically 1.3% from the measured one (91 crystals) and the entropy at 298 K 1.2% (62), with nine in ten within about 6 and 4%, but one soft polar mode was 30% too low."}, "notes": ["The force constants are from frozen waves at 8 distinct wavevectors, on a superlattice that is at least 7 Å across.", "The LO–TO splitting is from Born charges and ε∞ found by perturbation theory with r²SCAN.", "On a superlattice under 10 Å across the displacements may be off by 5% or more, since it has few of the long waves on which they rest.", "The sums over the modes are given whether or not the crystal survives to each temperature, and leave out anharmonicity and thermal expansion.", "An instability between the calculated wavevectors could be missed, as could a weak one to a uniform strain.", "The Debye temperature is that of a Debye spectrum with the same mean frequency, and can lie far from the usual one, which rests on the sound waves.", "The dispersion's lines are in the reciprocal axes of the conventional cell, and run from Γ up to the wave that doubles the primitive cell. A point with * is interpolated, which is least sure for the lowest branches, and can make a real mode imaginary. At ζ = 0 the longitudinal modes have their shift for that direction. On a superlattice under 10 Å across, a low mode with * can be off by half or more, as one was in our test of HfVGe.", "Wavevectors q are in the reciprocal axes of the conventional cell."], "caution": "The crystal's structure or ground state is in some doubt; see the notes after the results.", "values": {"has_imaginary_modes": false, "highest_frequency_cm-1": 399, "optical_frequencies_at_gamma_cm-1": [84, 87, 98, 104, 106, 120, 121, 134, 148, 164, 165, 182, 184, 184, 195, 196, 219, 221, 233, 240, 249, 252, 264, 269, 273, 282, 282, 300, 304, 315, 320, 384, 399], "frequencies_at_zone_boundary_cm-1": {"q = (1/2, 0, 0)": [54, 60, 64, 64, 96, 98, 105, 111, 121, 125, 133, 138, 151, 164, 166, 182, 186, 187, 201, 208, 234, 237, 249, 262, 266, 273, 276, 276, 296, 296, 306, 311, 315, 317, 384, 399], "q = (0, 0, 1/2)": [61, 61, 67, 67, 96, 96, 116, 116, 143, 143, 151, 151, 159, 159, 170, 170, 177, 177, 211, 211, 225, 225, 253, 253, 260, 260, 280, 280, 296, 296, 302, 302, 324, 324, 388, 388], "q = (1/2, 0, 1/2)": [76, 76, 79, 79, 98, 98, 117, 117, 140, 140, 146, 146, 155, 155, 167, 167, 171, 171, 198, 198, 232, 232, 248, 248, 276, 276, 282, 282, 294, 294, 306, 306, 318, 318, 387, 387], "q = (1/2, 1/2, 0)": [93, 93, 107, 107, 111, 111, 123, 123, 139, 139, 143, 143, 171, 171, 180, 180, 187, 187, 217, 217, 228, 228, 250, 250, 258, 258, 268, 268, 274, 274, 295, 295, 314, 314, 382, 382], "q = (1/2, 1/2, 1/2)": [96, 96, 106, 106, 111, 111, 121, 121, 130, 130, 154, 154, 175, 175, 182, 182, 187, 187, 219, 219, 225, 225, 252, 252, 252, 252, 267, 267, 286, 286, 288, 288, 312, 312, 382, 382], "q = (0, 1/2, 0)": [97, 97, 104, 104, 116, 116, 126, 126, 139, 139, 144, 144, 160, 160, 186, 186, 199, 199, 210, 210, 218, 218, 249, 249, 259, 259, 268, 268, 273, 273, 298, 298, 315, 315, 382, 382], "q = (0, 1/2, 1/2)": [101, 101, 109, 109, 113, 113, 121, 121, 128, 128, 155, 155, 167, 167, 179, 179, 196, 196, 209, 209, 225, 225, 249, 249, 255, 255, 269, 269, 277, 277, 303, 303, 307, 307, 382, 382]}, "dispersion_cm-1": {"(ζ, 0, 0)": {"ζ = 0": [0, 0, 0, 84, 87, 99, 103, 106, 120, 122, 134, 155, 164, 166, 182, 184, 184, 195, 196, 219, 233, 240, 249, 252, 264, 269, 273, 279, 282, 300, 304, 315, 316, 320, 384, 399], "ζ = 1/4*": [31, 33, 66, 79, 80, 98, 103, 108, 112, 122, 135, 153, 164, 164, 178, 184, 186, 186, 197, 212, 235, 238, 251, 255, 266, 269, 274, 279, 289, 298, 305, 313, 317, 318, 384, 399], "ζ = 1/2": [54, 60, 64, 64, 96, 98, 105, 111, 121, 125, 133, 138, 151, 164, 166, 182, 186, 187, 201, 208, 234, 237, 249, 262, 266, 273, 276, 276, 296, 296, 306, 311, 315, 317, 384, 399]}, "(0, ζ, 0)": {"ζ = 0": [0, 0, 0, 84, 87, 98, 106, 107, 120, 121, 139, 148, 165, 182, 184, 184, 192, 196, 197, 219, 221, 240, 241, 252, 264, 269, 273, 282, 282, 289, 300, 315, 317, 320, 384, 399], "ζ = 1/4*": [53, 63, 86, 102, 105, 110, 111, 124, 137, 147, 148, 162, 166, 167, 168, 178, 180, 188, 208, 209, 212, 233, 245, 255, 256, 269, 273, 277, 280, 283, 293, 312, 315, 318, 379, 393], "ζ = 1/2": [97, 97, 104, 104, 116, 116, 126, 126, 139, 139, 144, 144, 160, 160, 186, 186, 199, 199, 210, 210, 218, 218, 249, 249, 259, 259, 268, 268, 273, 273, 298, 298, 315, 315, 382, 382]}, "(0, 0, ζ)": {"ζ = 0": [0, 0, 0, 84, 87, 98, 103, 106, 120, 129, 134, 153, 164, 182, 184, 184, 194, 195, 196, 219, 223, 233, 240, 249, 264, 269, 273, 282, 282, 300, 301, 304, 315, 320, 384, 399], "ζ = 1/4*": [31, 38, 58, 86, 88, 95, 103, 109, 126, 140, 141, 156, 164, 172, 173, 177, 184, 189, 204, 216, 223, 228, 247, 253, 262, 267, 270, 283, 291, 298, 299, 304, 319, 322, 384, 395], "ζ = 1/2": [61, 61, 67, 67, 96, 96, 116, 116, 143, 143, 151, 151, 159, 159, 170, 170, 177, 177, 211, 211, 225, 225, 253, 253, 260, 260, 280, 280, 296, 296, 302, 302, 324, 324, 388, 388]}}, "density_of_states": {"bin_width_cm-1": 20, "percent_of_modes": [0, 0, 1, 3, 7, 9, 8, 7, 10, 7, 5, 5, 8, 10, 8, 8, 1, 0, 1, 5]}, "mean_frequency_cm-1": 206, "mean_frequency_by_element_cm-1": {"Y": 139, "S": 239}, "debye_temperature_of_the_mean_frequency_K": 395, "widest_gap_cm-1": 55, "branch_groups": [{"branches": 34, "range_cm-1": [0, 324], "kinetic_energy_percent": {"S": 65, "Y": 35}}, {"branches": 2, "range_cm-1": [379, 399], "kinetic_energy_percent": {"S": 99}}], "zero_point_energy_meV_per_atom": 38.3, "vibrational_free_energy_meV_per_atom": {"50 K": 38, "100 K": 35, "200 K": 21, "298 K": -4, "600 K": -123, "1000 K": -339}, "vibrational_entropy_J_per_K_mol_atoms": {"50 K": 2.0, "100 K": 8.1, "200 K": 20.0, "298 K": 28.7, "600 K": 45.3, "1000 K": 57.8}, "isochoric_heat_capacity_J_per_K_mol_atoms": {"50 K": 4.9, "100 K": 13.1, "200 K": 20.5, "298 K": 22.7, "600 K": 24.4, "1000 K": 24.7}, "isochoric_specific_heat_at_298_K_J_per_g_K": 0.446, "mean_on_site_force_constant_N_per_m": {"Y": 117, "S": 120}, "rms_displacement_along_one_axis_at_298_K_Å": {"Y": 0.084, "S": 0.086}, "rms_displacement_along_one_axis_at_0_K_Å": {"Y": 0.04, "S": 0.051}, "rms_displacement_by_axis_at_298_K_Å": {"Y": {"a": 0.086, "b": 0.082, "c": 0.084}, "S": {"a": 0.084, "b": 0.09, "c": 0.085}}}, "structure": {"cell": {"a": 7.896, "b": 3.908, "c": 7.86, "beta": 90.22}, "sites": [["Y", "4e", 0.2245, 0.2118, 0.371], ["S", "4e", 0.1312, 0.7377, 0.1259], ["S", "4e", 0.4964, 0.6602, 0.3894]], "relaxed_in": "r²SCAN", "starting_structure": "a calculated one from the Alexandria database"}, "ground_state": {"method": "r²SCAN", "program": "dft", "energy_above_hull_meV_per_atom": 17, "magnetic_order": "none"}, "notes_on_the_results": {"notes": ["The optical frequencies at Γ are without the shift of the longitudinal modes, which takes none above the highest.", "The zone's boundary is listed only where a wave doubles the cell. The softest mode there has 76% of its kinetic energy on Y and 24% on S, and moves the atoms mostly along c.", "The remaining notes are on the crystal's structure and ground state.", "Another structure of this formula, one from OQMD in space group C2/m, lies 14 meV per atom below the crystal.", "At its size, the gap in r²SCAN is typically 20 to 40% too narrow, by our tests, and can be under half the real one."]}, "run_times": {"this_property": ["r²SCAN single point, 82 runs: from 7 s (12 atoms, 256 k-points) to 2.0 min (24 atoms, 128 k-points) on 16 vCPUs, summing to 43 min.", "r²SCAN DFPT permittivity and Born charges with their ground state (12 atoms, 90 k-points, 960-point k-mesh for the density and further k-points of its own for the field's response): 2.5 min on 16 vCPUs (AMD EPYC).", "phonopy, phonon spectrum and thermal properties from given force constants (12 atoms): 3 s on 4 vCPUs (AMD EPYC).", "phonopy, phonon density of states from given force constants (12 atoms): 2 s on 4 vCPUs (AMD EPYC).", "phonopy, phonon dispersion from given force constants (12 atoms): 1 s on 4 vCPUs (AMD EPYC).", "Together these used 12 vCPU-hours."]}}